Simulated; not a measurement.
{"material": "amorphous TiO₂ on InGaSb₂", "family": "amorphous insulators on silicon, germanium and other cubic channels", "design": {"channel": "InGaSb2", "host": "Ti", "guest": null, "share": 0.4, "nitrogen": 0}, "what": "one periodic stack of amorphous TiO₂ and InGaSb₂(001), with two interfaces", "formula": "Ga24In24Ti56O124Sb40", "method": "A stack is periodic, with two abrupt interfaces on InGaSb₂(001), and has no native oxide, interlayer, hydrogen or fixed charge. Both of the channel's faces end in Ga and In. The insulator has just enough extra anions to take the electrons of the faces' cut bonds. The channel is an unstrained, ordered cell of eight atoms, and not a random alloy. The insulator was melted and quenched between the faces by the learned potential PET-MAD, with every mass set to 25 u, under restraints that keep the channel whole, its back bonds free of anions, the anions apart and the film unpolarised. Then r²SCAN relaxed it for up to about eight steps at one k-point, with the channel's inner planes held, and lined up the two sides by the potentials at their atoms. The insulator's edges are medians over 6 cells of the glass alone, which PET-MAD quenched and r²SCAN relaxed. They are from PBE0 with 1/ε∞ of exact exchange, in one snapshot of PET-MAD's zero-point and 300 K vibrations. The channel's edges are HSE06's at r²SCAN's lattice, with the valence edge raised as spin–orbit coupling raises r²SCAN's. The code is our DFT code, but for the channel's lattice and spin–orbit shift and the glass's ε∞, which are VASP's.", "check_against_measurements": {"summary": "This method failed its check, against internal photoemission from one group on 12 channels and photoemission from seven groups on silicon. Between channels, a change in the insulator's conduction edge over the channel's valence edge was 0.68 eV off (root mean square), where 0.5 was allowed and predicting no change gives 0.70. A change of insulator was 0.69 eV off for electrons, against 0.64, and 0.87 for holes, against 0.92. Without silica, both were about twice as far off as predicting no change. Against internal photoemission, the conduction edges of insulators other than silica lay 0.5 eV too low on silicon, on average, and 0.5 eV too high on germanium. Barriers for holes were 0.7 eV too high on average, and Al₂O₃'s and HfO₂'s on silicon 0.9 to 2.3 eV too high. Nine of the alloy channels weren't compared, SiGe among them. The channel's gap, which the barrier for electrons subtracts, is unchecked, as are the density, the permittivity and the bonds.", "properties": {}}, "caveats": ["The potential feels no long-range field, and it sets where the ions near the interface end up, and so the interface's dipole. Melting eight pairs again in r²SCAN moved their mean barriers by up to 0.7 eV, and the standard errors leave that out.", "A stack has a gap if r²SCAN gives it over 0.3 eV at its one k-point. The others are averaged in, and the mean is unsound if they are the majority.", "By our own rule, a cell is partly crystallised if its cations' strongest Bragg peak is over half a perfect crystal's. Glassy ones have 0.15 to 0.4 of it, and some lie between.", "The hybrid's gaps of these glasses can miss those of real films by about 2 eV either way. Silica's is 9.9 eV against a measured 8.9 (Afanas'ev and Stesmans, 2000)."], "caution": "Some of these results are doubtful; see the notes after them.", "this_stack": {"electron_barrier_ev": 1.565, "hole_barrier_ev": 2.975, "r2scan_gap_at_one_k_point_ev": 0.838}, "mean_of_all_stacks": {"electron_barrier_ev": 1.469, "hole_barrier_ev": 3.071, "percent_with_a_gap": 100.0}, "partly_crystallised": false, "strongest_bragg_peak_of_the_cations": 0.146, "mean_atom_of_the_channel_faces": {"bonds_to_insulator_anions": 2.312, "bonds_to_insulator_cations": 0.188, "bonds_along_the_face": 0.0, "share_with_under_four_bonds": 0.0}, "largest_force_left_ev_angstrom": 0.15, "quench_ps": 13.8, "structure_from_learned_potential": {"lattice_angstrom": [[12.697, 0.0, 0.0], [0.0, 12.697, 0.0], [0.0, 0.0, 34.589]], "sites_fractional": [["Ga", 0.0369, 0.0512, 0.4605], ["In", 0.2454, 0.262, 0.4465], ["Ga", 0.0196, 0.5402, 0.4746], ["In", 0.2917, 0.8147, 0.4594], ["Ga", 0.5007, 0.9915, 0.4433], ["In", 0.6681, 0.2137, 0.4717], ["Ga", 0.4792, 0.4812, 0.4457], ["In", 0.7273, 0.7361, 0.4562], ["Sb", 0.099, 0.3928, 0.414], ["Sb", 0.3868, 0.133, 0.4059], ["Sb", 0.1142, 0.8851, 0.4169], ["Sb", 0.3781, 0.6415, 0.4137], ["Sb", 0.6257, 0.3654, 0.4115], ["Sb", 0.8769, 0.1461, 0.422], ["Sb", 0.6254, 0.8701, 0.4039], ["Sb", 0.8907, 0.6241, 0.4178], ["Ga", 0.9963, 0.2528, 0.3696], ["In", 0.2484, 0.0001, 0.3671], ["Ga", 0.0012, 0.7529, 0.3694], ["In", 0.2485, 0.501, 0.369], ["Ga", 0.5041, 0.2538, 0.364], ["In", 0.7667, 0.0132, 0.3689], ["Ga", 0.4986, 0.7482, 0.3648], ["In", 0.7586, 0.5033, 0.3682], ["Sb", 0.1164, 0.125, 0.3212], ["Sb", 0.3836, 0.375, 0.3212], ["Sb", 0.1164, 0.625, 0.3212], ["Sb", 0.3836, 0.875, 0.3212], ["Sb", 0.6164, 0.125, 0.3212], ["Sb", 0.8836, 0.375, 0.3212], ["Sb", 0.6164, 0.625, 0.3212], ["Sb", 0.8836, 0.875, 0.3212], ["Ga", 0.0, 0.0, 0.2753], ["In", 0.25, 0.25, 0.2753], ["Ga", 0.0, 0.5, 0.2753], ["In", 0.25, 0.75, 0.2753], ["Ga", 0.5, 0.0, 0.2753], ["In", 0.75, 0.25, 0.2753], ["Ga", 0.5, 0.5, 0.2753], ["In", 0.75, 0.75, 0.2753], ["Sb", 0.1164, 0.375, 0.2294], ["Sb", 0.3836, 0.125, 0.2294], ["Sb", 0.1164, 0.875, 0.2294], ["Sb", 0.3836, 0.625, 0.2294], ["Sb", 0.6164, 0.375, 0.2294], ["Sb", 0.8836, 0.125, 0.2294], ["Sb", 0.6164, 0.875, 0.2294], ["Sb", 0.8836, 0.625, 0.2294], ["Ga", 0.0, 0.25, 0.1835], ["In", 0.25, 0.0, 0.1835], ["Ga", 0.0, 0.75, 0.1835], ["In", 0.25, 0.5, 0.1835], ["Ga", 0.5, 0.25, 0.1835], ["In", 0.75, 0.0, 0.1835], ["Ga", 0.5, 0.75, 0.1835], ["In", 0.75, 0.5, 0.1835], ["Sb", 0.1164, 0.125, 0.1377], ["Sb", 0.3836, 0.375, 0.1377], ["Sb", 0.1164, 0.625, 0.1377], ["Sb", 0.3836, 0.875, 0.1377], ["Sb", 0.6164, 0.125, 0.1377], ["Sb", 0.8836, 0.375, 0.1377], ["Sb", 0.6164, 0.625, 0.1377], ["Sb", 0.8836, 0.875, 0.1377], ["Ga", 0.0011, 0.9965, 0.0935], ["In", 0.2465, 0.2525, 0.0903], ["Ga", 0.0005, 0.4979, 0.0885], ["In", 0.2444, 0.7504, 0.0913], ["Ga", 0.5004, 0.0006, 0.0914], ["In", 0.7519, 0.247, 0.0907], ["Ga", 0.5033, 0.4977, 0.0915], ["In", 0.747, 0.7489, 0.0909], ["Sb", 0.1053, 0.3592, 0.0402], ["Sb", 0.3824, 0.1232, 0.0462], ["Sb", 0.1024, 0.8718, 0.0442], ["Sb", 0.3612, 0.6028, 0.0499], ["Sb", 0.6325, 0.3844, 0.0453], ["Sb", 0.871, 0.0959, 0.0472], ["Sb", 0.6062, 0.8674, 0.0452], ["Sb", 0.8704, 0.6175, 0.0426], ["Ga", 0.0064, 0.1913, 0.0023], ["In", 0.231, 0.0104, 0.0033], ["Ga", 0.9482, 0.7809, 0.0007], ["In", 0.2649, 0.4603, 0.9951], ["Ga", 0.4879, 0.2744, 0.009], ["In", 0.7499, 0.9619, 0.9943], ["Ga", 0.4625, 0.7432, 0.0103], ["In", 0.7812, 0.4741, 0.983], ["O", 0.4672, 0.8613, 0.6942], ["O", 0.9134, 0.8944, 0.6327], ["O", 0.4987, 0.829, 0.8458], ["Ti", 0.9801, 0.6221, 0.8628], ["O", 0.1246, 0.3877, 0.5573], ["Ti", 0.2394, 0.5546, 0.9094], ["O", 0.0498, 0.0848, 0.6725], ["Ti", 0.2166, 0.959, 0.8943], ["O", 0.4612, 0.1688, 0.8935], ["O", 0.4245, 0.0419, 0.7229], ["O", 0.7358, 0.8381, 0.5805], ["Ti", 0.7325, 0.2848, 0.5719], ["O", 0.8947, 0.602, 0.9056], ["Ti", 0.0042, 0.1126, 0.5571], ["O", 0.3994, 0.9259, 0.4711], ["O", 0.3069, 0.4086, 0.7816], ["O", 0.7119, 0.5554, 0.6195], ["Ti", 0.3495, 0.9119, 0.7227], ["O", 0.3774, 0.8433, 0.9879], ["O", 0.255, 0.3822, 0.709], ["Ti", 0.2584, 0.3658, 0.8355], ["Ti", 0.7322, 0.0164, 0.7875], ["Ti", 0.2328, 0.6396, 0.822], ["Ti", 0.9976, 0.384, 0.8269], ["O", 0.5574, 0.9897, 0.6292], ["O", 0.5515, 0.9143, 0.5354], ["O", 0.8412, 0.3927, 0.5801], ["O", 0.8186, 0.1094, 0.8112], ["Ti", 0.7347, 0.06, 0.7085], ["Ti", 0.837, 0.7474, 0.9207], ["O", 0.7391, 0.6707, 0.9474], ["O", 0.3812, 0.3487, 0.5606], ["O", 0.1605, 0.1628, 0.557], ["O", 0.2216, 0.8348, 0.6006], ["Ti", 0.6275, 0.8802, 0.8651], ["O", 0.5133, 0.3811, 0.9021], ["Ti", 0.3605, 0.1528, 0.8542], ["Ti", 0.9779, 0.0786, 0.8637], ["Ti", 0.4087, 0.9106, 0.9432], ["O", 0.5321, 0.6313, 0.8899], ["Ti", 0.4214, 0.3384, 0.5065], ["O", 0.5264, 0.6508, 0.9772], ["Ti", 0.1854, 0.4751, 0.7519], ["O", 0.9092, 0.5117, 0.6549], ["O", 0.411, 0.2518, 0.7012], ["Ti", 0.1686, 0.1744, 0.9302], ["O", 0.6015, 0.6893, 0.5663], ["Ti", 0.9379, 0.1808, 0.7011], ["O", 0.4843, 0.5288, 0.5805], ["O", 0.7556, 0.8322, 0.5035], ["O", 0.8512, 0.8515, 0.9674], ["O", 0.8486, 0.0909, 0.6684], ["O", 0.1178, 0.672, 0.5618], ["O", 0.9365, 0.3511, 0.879], ["O", 0.3734, 0.6766, 0.6345], ["O", 0.0013, 0.0448, 0.5127], ["O", 0.3747, 0.0779, 0.5304], ["O", 0.9604, 0.4313, 0.5027], ["O", 0.2676, 0.8172, 0.6875], ["Ti", 0.2514, 0.7511, 0.6445], ["O", 0.2149, 0.1843, 0.6733], ["Ti", 0.8468, 0.5228, 0.6094], ["O", 0.0233, 0.1422, 0.7432], ["Ti", 0.4821, 0.3531, 0.5997], ["O", 0.9854, 0.7112, 0.9559], ["O", 0.9878, 0.5311, 0.5788], ["O", 0.5942, 0.6926, 0.4964], ["O", 0.3273, 0.3123, 0.8774], ["O", 0.6164, 0.1408, 0.6822], ["O", 0.2653, 0.9843, 0.9456], ["O", 0.6054, 0.006, 0.8869], ["O", 0.4792, 0.2284, 0.7672], ["O", 0.2614, 0.5432, 0.5783], ["O", 0.397, 0.3644, 0.9847], ["Ti", 0.6451, 0.8112, 0.5339], ["O", 0.6114, 0.3604, 0.579], ["Ti", 0.1354, 0.156, 0.6255], ["O", 0.0955, 0.4231, 0.7843], ["O", 0.5735, 0.1165, 0.5678], ["O", 0.7111, 0.0817, 0.9556], ["O", 0.9796, 0.3128, 0.6902], ["O", 0.9909, 0.827, 0.5589], ["Ti", 0.3461, 0.28, 0.7594], ["Ti", 0.6235, 0.3404, 0.9279], ["Ti", 0.0231, 0.579, 0.9436], ["O", 0.3139, 0.2357, 0.813], ["O", 0.2237, 0.7691, 0.5147], ["O", 0.2053, 0.9081, 0.8397], ["Ti", 0.9753, 0.3802, 0.549], ["O", 0.374, 0.3831, 0.4579], ["O", 0.245, 0.266, 0.6125], ["Ti", 0.8714, 0.888, 0.5836], ["O", 0.3908, 0.4221, 0.6386], ["O", 0.6884, 0.9123, 0.82], ["Ti", 0.2393, 0.0881, 0.5183], ["Ti", 0.0228, 0.4437, 0.6776], ["O", 0.9578, 0.2404, 0.541], ["O", 0.9499, 0.4602, 0.9608], ["O", 0.1021, 0.6999, 0.8348], ["O", 0.1892, 0.9595, 0.5324], ["O", 0.2381, 0.1919, 0.7486], ["Ti", 0.5777, 0.8827, 0.6639], ["O", 0.2262, 0.6042, 0.7721], ["O", 0.9513, 0.6474, 0.5063], ["O", 0.1614, 0.5619, 0.4911], ["Ti", 0.7921, 0.176, 0.9294], ["Ti", 0.1271, 0.5436, 0.6033], ["Ti", 0.9551, 0.3378, 0.9288], ["Ti", 0.2324, 0.2978, 0.5612], ["O", 0.088, 0.568, 0.8948], ["O", 0.6367, 0.0806, 0.7525], ["O", 0.015, 0.1681, 0.8251], ["O", 0.22, 0.9877, 0.7216], ["O", 0.5133, 0.475, 0.5013], ["O", 0.646, 0.4845, 0.9468], ["O", 0.7831, 0.3352, 0.9419], ["Ti", 0.5146, 0.6014, 0.5289], ["O", 0.924, 0.2099, 0.9574], ["O", 0.2979, 0.2156, 0.9452], ["O", 0.514, 0.243, 0.5002], ["O", 0.0766, 0.0738, 0.9017], ["Ti", 0.3781, 0.5497, 0.612], ["O", 0.8079, 0.9802, 0.7469], ["Ti", 0.6033, 0.6234, 0.9369], ["O", 0.3174, 0.668, 0.9098], ["O", 0.1155, 0.4359, 0.6364], ["O", 0.8486, 0.6704, 0.5886], ["O", 0.0875, 0.515, 0.7136], ["Ti", 0.3099, 0.305, 0.6715], ["O", 0.8293, 0.1854, 0.7336], ["O", 0.1744, 0.1084, 0.4698], ["Ti", 0.233, 0.6268, 0.5276], ["O", 0.5905, 0.0641, 0.4786], ["O", 0.355, 0.8725, 0.7731], ["Ti", 0.6945, 0.6955, 0.6062], ["Ti", 0.9689, 0.6732, 0.5545], ["O", 0.1096, 0.8634, 0.9025], ["O", 0.9375, 0.7632, 0.8705], ["O", 0.25, 0.1071, 0.8818], ["O", 0.0955, 0.297, 0.9299], ["O", 0.721, 0.1889, 0.6108], ["O", 0.5425, 0.2467, 0.9585], ["Ti", 0.4344, 0.7352, 0.8846], ["O", 0.507, 0.8124, 0.9227], ["O", 0.3935, 0.028, 0.8303], ["O", 0.2822, 0.2609, 0.5085], ["Ti", 0.3534, 0.8899, 0.8253], ["O", 0.8879, 0.033, 0.5818], ["O", 0.1598, 0.5634, 0.9606], ["O", 0.9077, 0.3201, 0.7931], ["Ti", 0.5664, 0.1064, 0.921], ["O", 0.8582, 0.1097, 0.8917], ["O", 0.6907, 0.9376, 0.6881], ["O", 0.7386, 0.2431, 0.5238], ["O", 0.3806, 0.635, 0.5207], ["O", 0.3444, 0.8844, 0.8915], ["Ti", 0.9521, 0.0339, 0.6358], ["O", 0.4917, 0.0214, 0.9548], ["O", 0.1499, 0.6442, 0.6388], ["O", 0.1281, 0.3419, 0.849], ["Ti", 0.0625, 0.8395, 0.8549], ["Ti", 0.5184, 0.055, 0.5282], ["O", 0.2582, 0.5206, 0.8528], ["O", 0.3347, 0.73, 0.8355], ["Ti", 0.1506, 0.8408, 0.5567], ["O", 0.9846, 0.9512, 0.8401], ["O", 0.0823, 0.0276, 0.6024], ["O", 0.6701, 0.2177, 0.9014], ["O", 0.6281, 0.7552, 0.6448], ["Ti", 0.9207, 0.1821, 0.7848], ["O", 0.011, 0.2052, 0.6139], ["O", 0.1227, 0.126, 0.9803], ["Ti", 0.5931, 0.1287, 0.6249], ["O", 0.7361, 0.8104, 0.8924], ["O", 0.3083, 0.4472, 0.9312], ["Ti", 0.3919, 0.3176, 0.9272], ["Ti", 0.1604, 0.1105, 0.7185], ["O", 0.4851, 0.2313, 0.6246], ["Ti", 0.5147, 0.1449, 0.726], ["O", 0.9501, 0.5214, 0.8286]]}, "structure_after_r2scan": {"lattice_angstrom": [[12.697, 0.0, 0.0], [0.0, 12.697, 0.0], [0.0, 0.0, 34.589]], "sites_fractional": [["Ga", 0.0336, 0.0463, 0.4591], ["In", 0.245, 0.2559, 0.4474], ["Ga", 0.0179, 0.5269, 0.4762], ["In", 0.2949, 0.8114, 0.4607], ["Ga", 0.4946, 0.9893, 0.4426], ["In", 0.6609, 0.207, 0.4725], ["Ga", 0.4766, 0.4774, 0.4453], ["In", 0.7272, 0.7373, 0.4559], ["Sb", 0.0971, 0.3868, 0.4159], ["Sb", 0.3844, 0.1318, 0.4054], ["Sb", 0.1143, 0.8792, 0.4183], ["Sb", 0.3789, 0.6405, 0.4142], ["Sb", 0.6229, 0.3611, 0.4123], ["Sb", 0.8741, 0.1461, 0.4226], ["Sb", 0.6227, 0.8689, 0.4042], ["Sb", 0.8905, 0.6228, 0.4197], ["Ga", 0.9943, 0.251, 0.3691], ["In", 0.2447, 0.9962, 0.3671], ["Ga", 0.0004, 0.751, 0.3692], ["In", 0.2455, 0.4993, 0.37], ["Ga", 0.5035, 0.2532, 0.3635], ["In", 0.7659, 0.0125, 0.369], ["Ga", 0.4972, 0.7463, 0.3642], ["In", 0.7575, 0.5015, 0.3693], ["Sb", 0.1164, 0.125, 0.3212], ["Sb", 0.3836, 0.375, 0.3212], ["Sb", 0.1164, 0.625, 0.3212], ["Sb", 0.3836, 0.875, 0.3212], ["Sb", 0.6164, 0.125, 0.3212], ["Sb", 0.8836, 0.375, 0.3212], ["Sb", 0.6164, 0.625, 0.3212], ["Sb", 0.8836, 0.875, 0.3212], ["Ga", 0.0, 0.0, 0.2753], ["In", 0.25, 0.25, 0.2753], ["Ga", 0.0, 0.5, 0.2753], ["In", 0.25, 0.75, 0.2753], ["Ga", 0.5, 0.0, 0.2753], ["In", 0.75, 0.25, 0.2753], ["Ga", 0.5, 0.5, 0.2753], ["In", 0.75, 0.75, 0.2753], ["Sb", 0.1164, 0.375, 0.2294], ["Sb", 0.3836, 0.125, 0.2294], ["Sb", 0.1164, 0.875, 0.2294], ["Sb", 0.3836, 0.625, 0.2294], ["Sb", 0.6164, 0.375, 0.2294], ["Sb", 0.8836, 0.125, 0.2294], ["Sb", 0.6164, 0.875, 0.2294], ["Sb", 0.8836, 0.625, 0.2294], ["Ga", 0.0, 0.25, 0.1835], ["In", 0.25, 0.0, 0.1835], ["Ga", 0.0, 0.75, 0.1835], ["In", 0.25, 0.5, 0.1835], ["Ga", 0.5, 0.25, 0.1835], ["In", 0.75, 0.0, 0.1835], ["Ga", 0.5, 0.75, 0.1835], ["In", 0.75, 0.5, 0.1835], ["Sb", 0.1164, 0.125, 0.1377], ["Sb", 0.3836, 0.375, 0.1377], ["Sb", 0.1164, 0.625, 0.1377], ["Sb", 0.3836, 0.875, 0.1377], ["Sb", 0.6164, 0.125, 0.1377], ["Sb", 0.8836, 0.375, 0.1377], ["Sb", 0.6164, 0.625, 0.1377], ["Sb", 0.8836, 0.875, 0.1377], ["Ga", 0.0019, 0.9974, 0.0936], ["In", 0.2476, 0.2524, 0.0903], ["Ga", 0.0019, 0.4999, 0.0892], ["In", 0.2454, 0.7497, 0.0908], ["Ga", 0.5005, 0.0024, 0.0915], ["In", 0.7513, 0.2487, 0.0909], ["Ga", 0.5028, 0.5005, 0.0921], ["In", 0.747, 0.7501, 0.0915], ["Sb", 0.1102, 0.3674, 0.0406], ["Sb", 0.3893, 0.1306, 0.0455], ["Sb", 0.1105, 0.8807, 0.0437], ["Sb", 0.3671, 0.6075, 0.0483], ["Sb", 0.6367, 0.3927, 0.0462], ["Sb", 0.8768, 0.1037, 0.0472], ["Sb", 0.6119, 0.8734, 0.0458], ["Sb", 0.8789, 0.628, 0.0433], ["Ga", 0.0135, 0.2021, 0.003], ["In", 0.2379, 0.0227, 0.0023], ["Ga", 0.9553, 0.7935, 0.0016], ["In", 0.2684, 0.4669, 0.994], ["Ga", 0.4932, 0.2845, 0.0089], ["In", 0.7563, 0.9725, 0.9957], ["Ga", 0.4737, 0.7484, 0.0103], ["In", 0.787, 0.4872, 0.9874], ["O", 0.4607, 0.861, 0.6938], ["O", 0.9131, 0.8852, 0.6345], ["O", 0.5145, 0.8458, 0.8453], ["Ti", 0.9968, 0.6425, 0.8617], ["O", 0.13, 0.3837, 0.5609], ["Ti", 0.2502, 0.5735, 0.91], ["O", 0.0431, 0.0906, 0.6731], ["Ti", 0.2375, 0.9741, 0.894], ["O", 0.4681, 0.1832, 0.8948], ["O", 0.4265, 0.0455, 0.7213], ["O", 0.7357, 0.83, 0.5826], ["Ti", 0.7348, 0.2864, 0.5717], ["O", 0.9083, 0.6248, 0.9041], ["Ti", 0.9975, 0.1053, 0.556], ["O", 0.3995, 0.926, 0.4747], ["O", 0.3275, 0.424, 0.7845], ["O", 0.7189, 0.5524, 0.6265], ["Ti", 0.3451, 0.919, 0.7219], ["O", 0.3907, 0.8494, 0.9874], ["O", 0.272, 0.3885, 0.7159], ["Ti", 0.2582, 0.3815, 0.8351], ["Ti", 0.7341, 0.0437, 0.7856], ["Ti", 0.245, 0.6571, 0.8227], ["Ti", 0.01, 0.3843, 0.8326], ["O", 0.552, 0.9833, 0.6289], ["O", 0.5453, 0.8918, 0.5373], ["O", 0.843, 0.393, 0.5841], ["O", 0.8173, 0.141, 0.809], ["Ti", 0.7274, 0.0634, 0.7053], ["Ti", 0.8491, 0.7675, 0.9203], ["O", 0.7499, 0.6899, 0.9454], ["O", 0.3805, 0.3492, 0.5606], ["O", 0.1518, 0.1616, 0.5552], ["O", 0.2166, 0.8339, 0.6016], ["Ti", 0.6424, 0.9007, 0.8639], ["O", 0.5246, 0.3955, 0.9057], ["Ti", 0.368, 0.1697, 0.8546], ["Ti", 0.9825, 0.1088, 0.8614], ["Ti", 0.423, 0.9195, 0.9438], ["O", 0.5485, 0.6449, 0.8886], ["Ti", 0.4175, 0.3382, 0.5061], ["O", 0.5414, 0.6604, 0.9767], ["Ti", 0.2019, 0.4821, 0.7564], ["O", 0.9255, 0.5197, 0.6581], ["O", 0.4051, 0.2453, 0.6928], ["Ti", 0.1678, 0.2021, 0.9313], ["O", 0.6136, 0.6724, 0.5669], ["Ti", 0.934, 0.1898, 0.7004], ["O", 0.4845, 0.5274, 0.5815], ["O", 0.7581, 0.8261, 0.5052], ["O", 0.8599, 0.8654, 0.9684], ["O", 0.8447, 0.0945, 0.668], ["O", 0.1195, 0.6674, 0.5629], ["O", 0.9389, 0.3592, 0.8824], ["O", 0.3697, 0.676, 0.637], ["O", 0.9924, 0.041, 0.5115], ["O", 0.3661, 0.0708, 0.5324], ["O", 0.9663, 0.4214, 0.5089], ["O", 0.2601, 0.8186, 0.6887], ["Ti", 0.2481, 0.752, 0.6456], ["O", 0.1921, 0.2136, 0.6774], ["Ti", 0.8525, 0.5203, 0.6141], ["O", 0.0195, 0.1592, 0.7438], ["Ti", 0.4839, 0.353, 0.5988], ["O", 0.9982, 0.7292, 0.9565], ["O", 0.9939, 0.5242, 0.583], ["O", 0.5959, 0.6862, 0.4972], ["O", 0.3437, 0.33, 0.8744], ["O", 0.6126, 0.1414, 0.6788], ["O", 0.2805, 0.9916, 0.9459], ["O", 0.6148, 0.0231, 0.8869], ["O", 0.4783, 0.244, 0.7617], ["O", 0.2632, 0.5433, 0.5808], ["O", 0.4051, 0.3757, 0.9838], ["Ti", 0.6484, 0.7974, 0.5349], ["O", 0.614, 0.3633, 0.5785], ["Ti", 0.1262, 0.1719, 0.6284], ["O", 0.1294, 0.4167, 0.7931], ["O", 0.567, 0.0964, 0.5646], ["O", 0.7216, 0.0911, 0.9558], ["O", 0.9796, 0.3218, 0.691], ["O", 0.9892, 0.8187, 0.56], ["Ti", 0.3454, 0.2919, 0.7604], ["Ti", 0.6366, 0.3513, 0.9308], ["Ti", 0.0309, 0.5972, 0.9431], ["O", 0.3081, 0.2482, 0.813], ["O", 0.2258, 0.7655, 0.5158], ["O", 0.2227, 0.9227, 0.8395], ["Ti", 0.9796, 0.3702, 0.5551], ["O", 0.3661, 0.3861, 0.4588], ["O", 0.2515, 0.2562, 0.6129], ["Ti", 0.8706, 0.8793, 0.5847], ["O", 0.3924, 0.421, 0.639], ["O", 0.6999, 0.9381, 0.8186], ["Ti", 0.2317, 0.0812, 0.5188], ["Ti", 0.0347, 0.4485, 0.6814], ["O", 0.941, 0.2325, 0.5464], ["O", 0.9519, 0.4826, 0.9617], ["O", 0.1168, 0.7223, 0.8347], ["O", 0.176, 0.9557, 0.5342], ["O", 0.2413, 0.1951, 0.7493], ["Ti", 0.5726, 0.8798, 0.6642], ["O", 0.2369, 0.6149, 0.7732], ["O", 0.9488, 0.6334, 0.5095], ["O", 0.1591, 0.5568, 0.4933], ["Ti", 0.8026, 0.1834, 0.9295], ["Ti", 0.1312, 0.5415, 0.607], ["Ti", 0.9549, 0.3541, 0.9329], ["Ti", 0.2342, 0.2898, 0.5616], ["O", 0.1017, 0.5947, 0.8953], ["O", 0.6345, 0.0963, 0.7499], ["O", 0.0114, 0.2122, 0.8252], ["O", 0.219, 0.9989, 0.7188], ["O", 0.5139, 0.4711, 0.5011], ["O", 0.6632, 0.4977, 0.947], ["O", 0.7931, 0.3437, 0.9465], ["Ti", 0.5165, 0.5943, 0.529], ["O", 0.9324, 0.2169, 0.9576], ["O", 0.3013, 0.2352, 0.9432], ["O", 0.5104, 0.2459, 0.4981], ["O", 0.0755, 0.1202, 0.8995], ["Ti", 0.38, 0.5502, 0.6136], ["O", 0.8087, 0.0003, 0.7458], ["Ti", 0.6176, 0.6347, 0.9359], ["O", 0.3336, 0.6832, 0.91], ["O", 0.1403, 0.4392, 0.6434], ["O", 0.8512, 0.6628, 0.5915], ["O", 0.092, 0.5107, 0.7215], ["Ti", 0.3033, 0.315, 0.6715], ["O", 0.827, 0.2073, 0.7321], ["O", 0.1697, 0.1041, 0.4703], ["Ti", 0.2342, 0.622, 0.5284], ["O", 0.5815, 0.0568, 0.4805], ["O", 0.357, 0.8858, 0.7725], ["Ti", 0.697, 0.6886, 0.609], ["Ti", 0.9708, 0.663, 0.5568], ["O", 0.1173, 0.896, 0.9018], ["O", 0.9533, 0.7879, 0.8699], ["O", 0.2596, 0.1193, 0.8819], ["O", 0.0982, 0.3257, 0.9381], ["O", 0.7174, 0.1817, 0.607], ["O", 0.5595, 0.2544, 0.9608], ["Ti", 0.452, 0.7487, 0.8836], ["O", 0.5219, 0.824, 0.9223], ["O", 0.405, 0.0452, 0.8307], ["O", 0.2813, 0.2563, 0.5092], ["Ti", 0.3668, 0.9055, 0.8251], ["O", 0.8829, 0.0238, 0.5839], ["O", 0.1685, 0.5766, 0.9607], ["O", 0.9142, 0.3539, 0.7912], ["Ti", 0.5746, 0.1213, 0.9222], ["O", 0.8611, 0.115, 0.8901], ["O", 0.685, 0.9375, 0.6892], ["O", 0.732, 0.2456, 0.5238], ["O", 0.3813, 0.6289, 0.5218], ["O", 0.361, 0.8975, 0.891], ["Ti", 0.9471, 0.0242, 0.6383], ["O", 0.5046, 0.0318, 0.9557], ["O", 0.1433, 0.6482, 0.6406], ["O", 0.1371, 0.356, 0.8597], ["Ti", 0.0727, 0.865, 0.8542], ["Ti", 0.5062, 0.0285, 0.5269], ["O", 0.265, 0.5382, 0.8534], ["O", 0.3508, 0.7446, 0.8352], ["Ti", 0.1483, 0.8316, 0.5569], ["O", 0.0054, 0.9829, 0.8376], ["O", 0.0663, 0.0441, 0.6045], ["O", 0.6809, 0.2326, 0.9026], ["O", 0.6234, 0.7522, 0.6452], ["Ti", 0.9161, 0.2179, 0.7824], ["O", 0.0232, 0.2476, 0.6155], ["O", 0.1312, 0.1398, 0.9799], ["Ti", 0.5888, 0.1211, 0.6187], ["O", 0.7508, 0.8328, 0.8912], ["O", 0.3151, 0.4607, 0.9302], ["Ti", 0.3988, 0.3353, 0.9254], ["Ti", 0.1562, 0.1226, 0.7201], ["O", 0.4858, 0.2255, 0.619], ["Ti", 0.5112, 0.1527, 0.7209], ["O", 0.9777, 0.5279, 0.8327]]}, "definitions": "The barrier for holes is the channel's valence edge less the insulator's, and that for electrons is the insulator's conduction edge less the channel's. By our own rule, the glass's valence edge passes over one filled level for every 20 anions, which in oxides usually puts it 0.2 to 0.7 eV under the highest, and with nitrogen can put it further. Its conduction edge passes over up to as many empty levels that are spread over fewer than ten atoms.", "notes_on_the_results": {"caveats": ["The channel has next to no gap in this calculation, and any that the real one has would lower the barrier for electrons."]}, "run_times": ["r²SCAN and HSE06 on the channel's crystal in our DFT code (8 atoms): 296 s on 16 vCPUs (Intel Xeon).", "melt, quench and vibrations of the glass with PET-MAD, 6 runs (105 atoms): 1,273 to 3,228 s each on 4 vCPUs (AMD EPYC, Intel Xeon).", "r²SCAN relaxation of the glass in our DFT code, 6 runs (105 atoms): 143 to 1,404 s each on 16 vCPUs (AMD EPYC, Intel Xeon).", "levels of the glass in our DFT code, once with HSE06 and twice with dielectric-dependent PBE0, 6 runs (105 atoms): 282 to 732 s each on 16 vCPUs (AMD EPYC).", "melt and quench of the insulator on the channel with PET-MAD, 10 runs (268 atoms): 802 to 1,639 s each on 16 vCPUs (AMD EPYC, Intel Xeon).", "r²SCAN relaxation of the stack in our DFT code, 10 runs (268 atoms): 388 to 1,316 s each on 16 vCPUs (AMD EPYC, Intel Xeon)."]}